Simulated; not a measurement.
{"formula": "CaLaAlO4", "space_group": "I4mm", "property": "a calculation that gave no result", "of": {"calculation": "a switching path"}, "method": {"name": "a switching path, for the crystal as relaxed in r²SCAN", "program": "The DFT code for the ground state"}, "notes": ["The remaining notes are on the crystal's structure and ground state.", "The gap in r²SCAN is typically 20 to 30% too narrow, by our tests."], "structure": {"cell": {"a": 3.701, "c": 12.346}, "sites": [["Ca", "2a", 0, 0, 0], ["La", "2a", 0, 0, 0.2844], ["Al", "2a", 0, 0, 0.6285], ["O", "2a", 0, 0, 0.4765], ["O", "2a", 0, 0, 0.8103], ["O", "4b", 0, 0.5, 0.1407]], "relaxed_in": "r²SCAN", "starting_structure": "a calculated one, made by putting other elements into a structure from the Materials Project or the Crystallography Open Database and relaxing it with the learned potential PET-OMat"}, "ground_state": {"method": "r²SCAN", "program": "dft", "energy_above_hull_meV_per_atom": 29, "magnetic_order": "none"}, "notes_on_the_results": {"notes": ["The polarisation would be the change from a reference, a non-polar structure halfway to the reversed crystal, and each one that DFT was given couldn't be relaxed, or changed too far as it relaxed. The search found only far references, which take a large shear, or a shift of over 1.2 Å for some atom or 0.56 Å as a root mean square. A real crystal may well not switch by so long a route."]}, "run_times": {"this_calculation": ["r²SCAN relaxation, 2 runs (7 atoms): 13 s (96 k-points, 3 steps) and 29 s (120 k-points, 18 steps) on 4 vCPUs (AMD EPYC).", "r²SCAN relaxation (7 atoms, 378 k-points, 2 steps): 8 s on 16 vCPUs (AMD EPYC).", "Together these used 4.9 vCPU-minutes."]}}